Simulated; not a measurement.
{"formula": "BaCaMgAs2", "space_group": "Cmc2_1", "property": "infrared spectrum", "method": {"name": "r²SCAN+rVV10, from the harmonic vibrations at Γ and the Born charges, with the response to a field in r²SCAN", "program": "dft", "known_error": "In our tests of r²SCAN on 200 measured infrared and Raman lines of 41 crystals, half of the frequencies were within 1.6% and nine in ten within 7%, soft ones worst, but no intensity was compared with a measurement."}, "notes": ["By symmetry, the optical modes are 5A2, seen in Raman spectra alone; and 9A1 + 4B1 + 9B2, seen in both Raman and infrared spectra.", "Only a few kinds of bond are examined in naming a mode's motion, so it may also stretch others.", "The lines are at their harmonic, transverse frequencies. Stability away from Γ wasn't calculated. Intensities are areas, averaged over directions and for a mole of the formula as it's written. A relative one has the largest as 100, and is null where symmetry forbids the line. Brackets give the direction of the field that is absorbed. Only the main shares of the kinetic energy are given."], "caution": "The crystal's structure or ground state is in some doubt; see the notes after the results.", "values": {"infrared_active_lines": 22, "strongest_line_cm-1": 185, "its_intensity_km_per_mol": 401, "total_intensity_km_per_mol": 1598, "highest_polar_longitudinal_frequency_cm-1": 310, "lines": [{"frequency_cm-1": 65, "symmetry": "A1 (∥ c)", "relative_intensity": 12, "raman_active": true, "kinetic_energy": "Ba 62%, As 26%"}, {"frequency_cm-1": 66, "symmetry": "A2", "relative_intensity": null, "raman_active": true, "kinetic_energy": "Ba 94%"}, {"frequency_cm-1": 78, "symmetry": "B1 (∥ a)", "relative_intensity": 10, "raman_active": true, "kinetic_energy": "Ba 58%, As 24%"}, {"frequency_cm-1": 80, "symmetry": "B2 (∥ b)", "relative_intensity": 0, "raman_active": true, "kinetic_energy": "Ba 79%, As 18%"}, {"frequency_cm-1": 82, "symmetry": "A1 (∥ c)", "relative_intensity": 0, "raman_active": true, "kinetic_energy": "Ba 59%, As 30%"}, {"frequency_cm-1": 96, "symmetry": "B2 (∥ b)", "relative_intensity": 6, "raman_active": true, "kinetic_energy": "As 72%, Ba 20%"}, {"frequency_cm-1": 106, "symmetry": "A1 (∥ c)", "relative_intensity": 0, "raman_active": true, "kinetic_energy": "As 61%, Ca 22%, Ba 16%"}, {"frequency_cm-1": 114, "symmetry": "A2", "relative_intensity": null, "raman_active": true, "kinetic_energy": "As 83%"}, {"frequency_cm-1": 117, "symmetry": "B2 (∥ b)", "relative_intensity": 51, "raman_active": true, "kinetic_energy": "Ba 55%, As 42%"}, {"frequency_cm-1": 119, "symmetry": "A1 (∥ c)", "relative_intensity": 13, "raman_active": true, "kinetic_energy": "As 76%, Ba 16%"}, {"frequency_cm-1": 129, "symmetry": "B1 (∥ a)", "relative_intensity": 0, "raman_active": true, "kinetic_energy": "As 89%"}, {"frequency_cm-1": 130, "symmetry": "A2", "relative_intensity": null, "raman_active": true, "kinetic_energy": "As 95%"}, {"frequency_cm-1": 150, "symmetry": "B2 (∥ b)", "relative_intensity": 7, "raman_active": true, "kinetic_energy": "As 96%"}, {"frequency_cm-1": 155, "symmetry": "A1 (∥ c)", "relative_intensity": 0, "raman_active": true, "kinetic_energy": "As 84%"}, {"frequency_cm-1": 162, "symmetry": "A2", "relative_intensity": null, "raman_active": true, "kinetic_energy": "Ca 98%"}, {"frequency_cm-1": 163, "symmetry": "B2 (∥ b)", "relative_intensity": 2, "raman_active": true, "kinetic_energy": "As 86%"}, {"frequency_cm-1": 165, "symmetry": "A1 (∥ c)", "relative_intensity": 13, "raman_active": true, "kinetic_energy": "Ca 50%, As 28%, Mg 18%"}, {"frequency_cm-1": 178, "symmetry": "A1 (∥ c)", "relative_intensity": 55, "raman_active": true, "kinetic_energy": "Ca 69%, As 29%"}, {"frequency_cm-1": 185, "symmetry": "B2 (∥ b)", "relative_intensity": 0, "raman_active": true, "kinetic_energy": "Mg 44%, Ca 40%"}, {"frequency_cm-1": 185, "symmetry": "B1 (∥ a)", "relative_intensity": 100, "raman_active": true, "kinetic_energy": "Ca 67%, As 32%"}, {"frequency_cm-1": 201, "symmetry": "B2 (∥ b)", "relative_intensity": 26, "raman_active": true, "kinetic_energy": "Ca 70%, As 18%"}, {"frequency_cm-1": 210, "symmetry": "A1 (∥ c)", "relative_intensity": 23, "raman_active": true, "kinetic_energy": "Mg 78%", "motion": "stretches Mg–As"}, {"frequency_cm-1": 255, "symmetry": "B2 (∥ b)", "relative_intensity": 10, "raman_active": true, "kinetic_energy": "Mg 57%, Ca 38%", "motion": "stretches Mg–As"}, {"frequency_cm-1": 278, "symmetry": "B2 (∥ b)", "relative_intensity": 25, "raman_active": true, "kinetic_energy": "Mg 66%, Ca 26%", "motion": "stretches Mg–As"}, {"frequency_cm-1": 279, "symmetry": "A1 (∥ c)", "relative_intensity": 4, "raman_active": true, "kinetic_energy": "Mg 80%", "motion": "stretches Mg–As"}, {"frequency_cm-1": 292, "symmetry": "A2", "relative_intensity": null, "raman_active": true, "kinetic_energy": "Mg 85%", "motion": "stretches Mg–As"}, {"frequency_cm-1": 293, "symmetry": "B1 (∥ a)", "relative_intensity": 38, "raman_active": true, "kinetic_energy": "Mg 83%", "motion": "stretches Mg–As"}]}, "structure": {"cell": {"a": 4.451, "b": 17.702, "c": 7.095}, "sites": [["Ba", "4a", 0, 0.1983, 0], ["Ca", "4a", 0, 0.0257, 0.2939], ["Mg", "4a", 0, 0.4071, 0.127], ["As", "4a", 0, 0.1631, 0.5312], ["As", "4a", 0, 0.4455, 0.5034]], "relaxed_in": "r²SCAN+rVV10", "starting_structure": "a calculated one from the Open Quantum Materials Database"}, "ground_state": {"method": "r²SCAN+rVV10", "program": "dft", "energy_above_hull_meV_per_atom": 0, "magnetic_order": "none"}, "notes_on_the_results": {"notes": ["The Born charges, as means over directions and each element's atoms, are 2.68 for Ba, 2.08 for Ca, 1.62 for Mg and −3.19 for As. A line's dipole needn't follow from the mean Born charges, since their principal values run from 2.21 to 3.38 for Ba.", "The remaining notes are on the crystal's structure and ground state.", "At its size, the gap in r²SCAN+rVV10 is typically 20 to 40% too narrow, by our tests, and can be under half the real one."]}, "run_times": {"this_property": ["r²SCAN+rVV10 finite-difference Γ-point phonons with their ground state (10 atoms, 120 k-points): 94 s on 16 vCPUs (AMD EPYC).", "r²SCAN DFPT permittivity and Born charges with their ground state (10 atoms, 120 k-points, further k-points of its own for the field's response): 36 s on 16 vCPUs (AMD EPYC).", "Together these used 35 vCPU-minutes."]}}